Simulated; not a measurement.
{"formula": "Tl2YInCl6", "space_group": "R3", "property": "Bader charges", "method": {"name": "r²SCAN+rVV10, with Bader's analysis of the density", "program": "our DFT code", "known_error": "In our tests on over 100 crystals, our DFT code's and VASP's mean charges of an element differed by 0.01 e in the median, and by about 0.3 e at most, in perchlorates, where our DFT code's match a calculation with all the electrons."}, "notes": ["A Bader charge is not an oxidation state: in a salt it's usually smaller, and in an alloy it also counts how the atoms share the space.", "Our own script averages the atoms' charges, and gives any maximum of the density on a bond between two like atoms of a non-metal or metalloid to those atoms.", "The values leave out spin–orbit coupling.", "The remaining notes are on the crystal's structure and ground state.", "The gap of a halide in r²SCAN+rVV10 is typically 25 to 35% too narrow, by our tests.", "With spin–orbit coupling a gap in r²SCAN+rVV10 is usually too narrow, so it needn't be nearer the real one than the gap without."], "caution": "The crystal's structure or ground state is in some doubt; see the notes after the results.", "values": {"mean_charges_e": {"Tl": 0.77, "Y": 2.17, "In": 0.82, "Cl": -0.75}, "mean_basin_volumes_Å3": {"Tl": 33.5, "Y": 13.9, "In": 29.5, "Cl": 32.2}}, "structure": {"cell": {"a": 7.97, "c": 16.574}, "sites": [["Tl", "3a", 0, 0, 0], ["Tl", "3a", 0, 0, 0.4802], ["Y", "3a", 0, 0, 0.7275], ["In", "3a", 0, 0, 0.2471], ["Cl", "9b", 0.0259, 0.4158, 0.4753], ["Cl", "9b", 0.0817, 0.6801, 0.2946]], "relaxed_in": "r²SCAN+rVV10", "starting_structure": "a calculated one from the Alexandria database"}, "ground_state": {"method": "r²SCAN+rVV10", "program": "our DFT code", "energy_above_hull_meV_per_atom": 60, "magnetic_order": "none"}, "notes_on_the_results": {"notes": ["The remaining notes are on the crystal's structure and ground state.", "The crystal's relaxation moved far from the starting structure."]}, "run_times": {"this_property": ["Our DFT code, r²SCAN+rVV10 single point with Bader charges (10 atoms, 162 k-points): 66 s on 4 vCPUs (Intel Xeon)."]}}